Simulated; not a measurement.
{"formula": "Ba5PbS6", "space_group": "C2/m", "property": "effective masses", "method": {"name": "r²SCAN+rVV10 without spin–orbit coupling or phonons, as the bare bands' conductivity masses, averaged over each edge's carriers at 300 K", "program": "The DFT code and BoltzTraP2 26.3.1", "known_error": "We have no test on bands as narrow as its holes', whose masses depend strongly on the functional, and whose real carriers often hop as small polarons, while in our tests the electrons' masses of 12 semiconductors were 8% off HSE06's."}, "notes": ["A carrier's mass is the harmonic mean over directions.", "The distance to the next band is the least at one k-point, among the states within 0.1 eV of the edge.", "Spin–orbit coupling on its heavy atoms can change the masses markedly.", "Coordinates of k are in the reciprocal axes of the conventional cell.", "The remaining notes are on the crystal's structure and ground state.", "The gap in r²SCAN+rVV10 is typically 20 to 30% too narrow, by our tests."], "structure": {"cell": {"a": 7.741, "b": 13.405, "c": 7.735, "beta": 109.48}, "sites": [["Ba", "2a", 0, 0, 0], ["Ba", "4g", 0, 0.3342, 0], ["Ba", "4h", 0, 0.1668, 0.5], ["Pb", "2d", 0, 0.5, 0.5], ["S", "4i", 0.2558, 0, 0.7458], ["S", "8j", 0.2452, 0.3369, 0.7463]], "relaxed_in": "r²SCAN+rVV10", "starting_structure": "a calculated one from the Alexandria database"}, "values": {"electron_mass_mₑ": 0.47, "electron_density_of_states_mass_mₑ": 1.1, "effective_density_of_conduction_states_at_300_K_per_cm3": 3e+19, "conduction_bottom_at": "zone-boundary point k = (0.5, 0.5, −0.5)", "distance_to_the_next_conduction_band_eV": 0.52, "hole_mass_mₑ": 3.1, "hole_masses_by_direction_mₑ": {"along [10−1]": 1.2, "along [101]": 11, "along b": 23}, "hole_density_of_states_mass_mₑ": 9.0, "effective_density_of_valence_states_at_300_K_per_cm3": 6.7e+20, "valence_top_at": "zone-boundary point k = (0, 0, 0.5)", "distance_to_the_next_valence_band_eV": 0.16}, "ground_state": {"method": "r²SCAN+rVV10", "program": "dft", "energy_above_hull_meV_per_atom": 8, "magnetic_order": "none"}, "run_times": {"this_property": ["r²SCAN+rVV10 single point with band energies, 6 runs (12 atoms, 3×3×3 k-mesh): from 4 s (bands at 46 k-points) to 23 s (bands at 264 k-points) on 16 vCPUs, summing to 95 s.", "BoltzTraP2, band interpolation and Boltzmann transport (12 atoms, 8 bands, 807 irreducible k-points): 25 s on 4 vCPUs (AMD EPYC).", "Together these used 27 vCPU-minutes."]}}